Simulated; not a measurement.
{"formula": "ZnSnAs2", "space_group": "I-42d", "property": "permittivity and refractive index", "units": {}, "notes": ["The starting structure is a measured one from the Crystallography Open Database, with 8 atoms in the primitive cell.", "A method without structure_from relaxed the crystal itself. Its time sums all of its runs on this crystal, with any search of magnetic orders. A method with structure_from starts from that ground state, whose runs its time leaves out, and so does one with relaxed_again_from, which then relaxes the crystal by its own method. Runs on elements and free atoms, which many crystals share, are mostly left out too. Machines differ, so like runs' times can differ severalfold. K-points are counted before symmetry."], "calculated": {"meta-GGAs": [{"method": "r²SCAN with spin–orbit coupling", "program": "dft", "structure_from": "r²SCAN+rVV10", "calculation": "an absorption spectrum with spin–orbit coupling", "qualified_as": {"electronic permittivity": "by independent particles and with the shift to HSE06's gap; a mean over directions", "refractive index": "by independent particles and with the shift to HSE06's gap, at long wavelengths; a mean over directions", "birefringence": "by independent particles and with the shift to HSE06's gap, at long wavelengths; in size"}, "values": {"electronic permittivity": 12.6, "refractive index": 3.54, "birefringence": 0.0302}, "vCPU_hours": 11, "longest_run": "r²SCAN+SOC single point with independent-particle optics (8 atoms, 147 k-points, 9,408-point k-mesh for the optics, 74 empty bands): 17 min on 32 vCPUs (Intel Xeon)"}, {"method": "r²SCAN+rVV10 with independent particles and r²SCAN+rVV10's gap", "program": "dft", "structure_from": "r²SCAN+rVV10", "calculation": "an absorption spectrum", "qualified_as": {"electronic permittivity": "a mean over directions", "refractive index": "at long wavelengths; a mean over directions", "birefringence": "at long wavelengths; in size"}, "values": {"electronic permittivity": 14.1, "refractive index": 3.75, "birefringence": 0.0322}, "vCPU_hours": 0.54, "longest_run": "r²SCAN+rVV10 single point with independent-particle optics (8 atoms, 144 k-points, 37 empty bands): 7.6 min on 4 vCPUs (Intel Xeon)"}], "hybrid functionals": [{"method": "HSE06+D3", "program": "dft", "structure_from": "HSE06+D3", "calculation": "the dielectric response", "qualified_as": {"refractive index": "of the electrons alone, at long wavelengths", "birefringence": "of the electrons alone, at long wavelengths; in size"}, "notes": ["The force constants come from a coarser k-mesh than usual, and are corrected by the change that r²SCAN shows between the two."], "values": {"static permittivity": 13.5, "electronic permittivity": 11.6, "refractive index": 3.41, "birefringence": 0.00928}, "details": {"static permittivity": "a mean over directions, with 13.4 along a and 13.6 along c of the calculated I-42d cell", "refractive index": "a mean over directions, with 3.4 along a and 3.41 along c of the calculated I-42d cell"}, "vCPU_hours": 20, "longest_run": "HSE06 DFPT permittivity and Born charges with their ground state (8 atoms, 75 k-points, 672-point non-uniform k-mesh for the field's response in a reduced basis, 2×2×2 k-mesh for the exact exchange in that response): 30 min on 32 vCPUs (AMD EPYC)"}, {"method": "r²SCAN+rVV10 with independent particles and HSE06's gap", "program": "dft", "structure_from": "r²SCAN+rVV10", "calculation": "an absorption spectrum", "qualified_as": {"electronic permittivity": "a mean over directions", "refractive index": "at long wavelengths; a mean over directions", "birefringence": "at long wavelengths; in size"}, "values": {"electronic permittivity": 12.4, "refractive index": 3.52, "birefringence": 0.0283}, "vCPU_hours": 0.71, "longest_run": "r²SCAN+rVV10 single point with independent-particle optics (8 atoms, 144 k-points, 37 empty bands): 7.0 min on 4 vCPUs (Intel Xeon)"}], "GW and the Bethe–Salpeter equation": [{"method": "r²SCAN+rVV10 with independent particles and G₀W₀'s gap", "program": "dft", "structure_from": "r²SCAN+rVV10", "calculation": "an absorption spectrum", "qualified_as": {"electronic permittivity": "a mean over directions", "refractive index": "at long wavelengths; a mean over directions", "birefringence": "at long wavelengths; in size"}, "notes": ["A shift to G₀W₀'s gap, with no excitons to draw the absorption back down, tends to make the index and its dispersion too low, most where the gap is wide."], "values": {"electronic permittivity": 12.7, "refractive index": 3.57, "birefringence": 0.029}, "vCPU_hours": 5.9, "longest_run": "G₀W₀@r²SCAN quasiparticle energies with their ground state (8 atoms, 4 k-points, 1,974 bands, 260 eV screening cutoff): 11 min on 16 vCPUs (Intel Xeon)"}]}, "without_a_value": [{"methods": ["the dielectric response, on PBE"], "why": "Our set-up doesn't run it: A permittivity needs an insulator, and this crystal has no gap, or almost none. That goes by its ground state in PBE, and not by the real crystal."}, {"methods": ["the dielectric response, on PBE+D3"], "why": "Our set-up doesn't run it: A permittivity needs an insulator, and this crystal has no gap, or almost none. That goes by its ground state in PBE+D3, and not by the real crystal."}, {"methods": ["the dielectric response, on r²SCAN+rVV10", "the dielectric response, on r²SCAN", "the dielectric response, on r²SCAN+D3", "the dielectric response, on r²SCAN+D4", "the electrons' response (functional: r2scan)"], "why": "It ran, and gave no value of this that we count. Its report says: This tool's values are printed only as calculated, and are too unsure to count as results. The response to a field didn't converge with the k-points."}, {"methods": ["a repeat of the dielectric response, on r²SCAN+rVV10"], "why": "It ran, and gave no value of this that we count. Its report says: The response to a field didn't converge with the k-points."}, {"methods": ["the dielectric response, on HSE06", "the dielectric response, on HSEsol", "the dielectric response, on r²SCANh"], "why": "It ran, and gave no value of this that we count. Its report says: This tool's values are printed only as calculated, and are too unsure to count as results. The response to a field didn't converge with the k-points of our usual mesh, and no finer one was run."}, {"methods": ["the dielectric response, on PBE0", "the dielectric response, on r²SCAN0"], "why": "It ran, and gave no value of this that we count. Its report says: This tool's values are printed only as calculated, and are too unsure to count as results. The response to a field didn't converge with the k-points of our usual mesh, nor with those of a finer one."}, {"methods": ["the dielectric response, on B3LYP"], "why": "It gave no result. It stopped with an error."}, {"methods": ["the dielectric response, on LDA"], "why": "Our set-up doesn't run it: A permittivity needs an insulator, and this crystal has no gap, or almost none. That goes by its ground state in LDA, and not by the real crystal."}, {"methods": ["the dielectric response, on PBEsol"], "why": "Our set-up doesn't run it: A permittivity needs an insulator, and this crystal has no gap, or almost none. That goes by its ground state in PBEsol, and not by the real crystal."}, {"methods": ["the dielectric response, on RPBE"], "why": "Our set-up doesn't run it: A permittivity needs an insulator, and this crystal has no gap, or almost none. That goes by its ground state in RPBE, and not by the real crystal."}, {"methods": ["the dielectric response, on revPBE"], "why": "Our set-up doesn't run it: A permittivity needs an insulator, and this crystal has no gap, or almost none. That goes by its ground state in revPBE, and not by the real crystal."}, {"methods": ["the dielectric response, on BLYP"], "why": "Our set-up doesn't run it: A permittivity needs an insulator, and this crystal has no gap, or almost none. That goes by its ground state in BLYP, and not by the real crystal."}, {"methods": ["the dielectric response, on revPBE+D3"], "why": "It ran, and gave no value of this that we count. Its report says: This tool's values are printed only as calculated, and are too unsure to count as results. In revPBE+D3 the gap is only 0.08 eV, which is under the limit that we set for relying on the response to a field."}, {"methods": ["the electrons' response (functional: pbesol)"], "why": "It ran, and gave no value of this that we count. Its report says: Electronic permittivity: no result. In PBEsol the crystal has no gap, or almost none, and so no permittivity."}, {"methods": ["the electrons' response (functional: hse06)"], "why": "It gave no result. The electrons, or their response, did not reach self-consistency."}]}